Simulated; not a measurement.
{"step": "Ru(PhEt)(chd)* → Ru(PhEt)* + chd*", "covered_by": "PhEt*, 2 in the cell, or 1.2 a nm²", "abbreviations": {"PhEt": "ethylbenzene, C8H10", "chd": "1,3-cyclohexadiene, C6H8"}, "face": "Ru(10-15)", "about": "Part of a network of reactions for the thermal atomic layer deposition of Ru on itself. The slab was cut from the crystal at rev-vdW-DF2's lattice (a = 2.711, c = 4.276 Å), and is 7.2 Å thick, with its lowest 50% of atoms held. It has narrow (0001) terraces, between steps of both close-packed sorts. In rev-vdW-DF2's tests of this slab with Cl, CO and an adatom, a finer k-mesh than the energies' moved an energy of adsorption by up to 0.01 eV (0.6%), a wider cell (where the site was the same) by 0.01 eV (0.6%), and more held layers by 0.13 eV (7.0%), where the percentages are of those energies' mean size.", "method": "Plane-wave PAW DFT in our DFT code. rev-vdW-DF2 made the structures and vibrations, from starts that learned potentials proposed, and r²SCAN+rVV10, optB88-vdW and RPBE are single points on those structures. optB88-vdW is close kin to rev-vdW-DF2, so their agreement shows little. RPBE has no dispersion, so it binds large fragments too weakly, to the slab and to each other. A star marks what is adsorbed. Energies are electronic, with no zero-point energy unless they say so. PET-MAD ran with D3 dispersion. The slab is Ru100, with its lowest 50 atoms held, in a cell of 1.69 nm² by 25 Å, with a dipole correction. Its k-mesh is 2×2 shifted for structures and 2×2 shifted for energies, which are extrapolated from a Gaussian smearing of 0.2 eV. Each energy had a search for lower electronic states. rev-vdW-DF2's also tested for a magnet, and the other methods have spin only where it found one. In a bond or a structure the slab's atoms are marked (s) and the layer's (l), and z is from the slab's highest atom under the layer alone. Atoms count as bonded within 1.22 times the sum of their covalent radii plus 0.1 Å, and hollows of different stacking aren't told apart. Wavenumbers are with the slab held still, so by the reduced mass the stretch of a bond to one of its atoms is too low, by up to about half where that atom is much the lighter. The layer is held still too, so the stretch of a heavy atom's bond to one of its light atoms can be several times too low. The layer's copies are spectators, and whatever the equation names is added to them. Every structure has that same count, which stay whole on the slab but are arranged anew, and its energy is taken against the layer alone, as its own search arranged it, which needn't be the lowest way. What is added can squeeze the spectators into the rest of a small cell, which can cost more than on a wide face at this coverage. Only a metal atom that is added, bare or in a complex, may bond to spectators, and not if one of its ligands is their like. Any other bond to one counts as another species, and so as another step. Whether such a layer would form, or last at a process's temperature, isn't tested here. Each reactant and product is at its lowest found, in a cell of its own with the whole layer. But Ru(PhEt)(chd)* was sought by landing the free molecule, so a lower form may lie behind a barrier. A path may pass through such a form, and the values still count from the given one.", "the_layer_alone_in_rev-vdW-DF2": {"copies_by_their_bonds": {"C to 1 Ru (×5)": 2}}, "search": "The learned potential PET-MAD began 32 scans, tried tops in 64 further arrangements of the spectators, and refined the lowest. DFT tried 2 of its lowest paths, and a lower one may exist. Moves between sites, of the spectators too, are taken to be faster than the step.", "known_errors": ["Against 15 barriers of small molecules on Ru, Rh, Ir and NiAl, derived from measurements (three are those of functionals that match molecular beams, one of them RPBE), the mean absolute error was 0.41 eV (46% of the mean size) in rev-vdW-DF2, 0.50 (55%) in r²SCAN+rVV10, 0.35 (39%) in optB88-vdW and 0.16 (18%) in RPBE. On average rev-vdW-DF2 put the 7 from the gas 0.56 eV (77%) too low, the 5 splittings on the surface 0.29 eV (31%) too low and the 3 recombinations 0.28 eV (22%) too high. In rev-vdW-DF2, 29 differences between them of over 0.2 eV (0.87 on average) were 58% off, and 86% had the right sign. So rev-vdW-DF2 missed our pass mark (0.2 eV and 25%, with differences under 50% off and 85% right in sign). RPBE met it. Trends between faces are barely tested. No measured case had a halogen, a precursor or a large ligand, or was on Mo or a silicide.", "In all 26 whole reactions that were checked against tabulated enthalpies (of metal halides, carbonyls and RuO₄), all four methods put the way from the gaseous precursor to the film too far uphill, by a mean 1.6 to 1.9 eV a molecule (47% to 57% of the mean size). Their spread doesn't show this error, and how it's shared among the steps is unknown.", "That check is of clean faces. Among spectators only two values were checked, water's binding among O on Ru and CO's barrier to burning among O on Rh (with 0.44 of a layer, against the measured 0.5), and the mean absolute error was 0.18 eV (20% of the mean size) in rev-vdW-DF2, 0.33 (37%) in r²SCAN+rVV10, 0.18 (21%) in optB88-vdW and 0.27 (30%) in RPBE. These are too few for a pass.", "A lower arrangement may exist. A fragment that is no step's reactant has seldom had such a start.", "Of 161 random states and tops on covered faces, a search twice as long from another seed found one lower by over 0.1 eV for 29 (18%), by 1.12 eV at most, and only a higher one for 25. It found one for 1 of the 2 that had none.", "In 14 random cases with no spin in the narrower cells, VASP's r²SCAN+rVV10 gave the saddles' heights over their two ends within 0.008 eV of this program's on average (1.0% of their mean size), and 0.04 eV at worst."], "outcome": "The top is a saddle that was converged on DFT's forces, with a negative curvature along its mode. DFT relaxations from its two sides gave the structures before and after it. Those could stop at 0.05 eV/Å, so either may be a shelf and no true minimum.", "top_above_the_reactants_eV": {"covered": {"rev-vdW-DF2": 0.49, "r²SCAN+rVV10": 0.47, "optB88-vdW": 0.5, "RPBE": 0.35, "range": "0.15 eV, 33% of their mean size (0.03 eV without RPBE)"}, "clean": {"rev-vdW-DF2": 0.53, "r²SCAN+rVV10": 0.51, "optB88-vdW": 0.54, "RPBE": 0.65}}, "top_above_the_free_molecule_eV": {"covered": {"rev-vdW-DF2": -4.84, "r²SCAN+rVV10": -5.39, "optB88-vdW": -4.72, "RPBE": -1.21, "range": "4.18 eV, 103% of their mean size (0.67 eV without RPBE)", "signs": "agree"}, "clean": {"rev-vdW-DF2": -5.01, "r²SCAN+rVV10": -5.7, "optB88-vdW": -4.84, "RPBE": -1.77}}, "rise_of_the_top_from_the_clean_face_eV": {"rev-vdW-DF2": 0.17, "r²SCAN+rVV10": 0.32, "optB88-vdW": 0.12, "RPBE": 0.56, "range": "0.44 eV, 150% of their mean size (0.20 eV without RPBE)", "signs": "agree"}, "entrance": "PET-MAD pressed the molecule through the layer onto the slab and lifted it off in several ways, and DFT relaxed only the highest point of the lowest one or two, with the height of its centre held and springs that keep its bonds from stretching far, which can raise it. A point whose layer then moved by over 0.8 Å is passed over, so the easiest way in may be lower. It lay 4.9 Å from the slab, and at -0.33 eV against the free molecule in rev-vdW-DF2. So no clear barrier over the gas was seen, but the potential may hide one further in. The layer moved by up to 0.5 Å in that relaxation, so a point further in may lie higher.", "rates": {"about": "By transition-state theory, at kT/h over the highest in free energy of the top and the two sides, with no tunnelling, diffusion or count of equivalent paths. Where two fragments meet, a constant is per site, and is to be multiplied by both coverages. The adsorbate's atoms vibrate harmonically on a rigid slab, with imaginary modes and those under 50 cm⁻¹ raised to that, which understates the entropy of what is loosely bound. They leave out the layer's own vibrations and the entropy of its arrangements. The products apart have no energy here, so no rise to them is counted.", "°C": [200, 300, 400], "forward": {"rev-vdW-DF2_zero_point_change_to_the_top_eV": 0.01, "rev-vdW-DF2_prefactor_over_the_top_at_300_°C_per_s": "4.8e+12", "log10_rate_constant_per_s": {"rev-vdW-DF2": [7.4, 8.4, 9.0], "r²SCAN+rVV10": [7.6, 8.5, 9.2], "optB88-vdW": [7.3, 8.3, 8.9], "RPBE": [8.8, 9.5, 10.0], "range": [1.5, 1.2, 1.1], "range_without_RPBE": [0.3, 0.2, 0.3]}}, "from_the_gas": {"about": "Of an ideal gas that is trapped at every collision, and then either leaves or takes this step, on 15 sites a nm². It assumes a free way to where the path begins, which may be a ready hole in the layer, so the real chance may be orders of magnitude lower.", "collisions_per_site_and_s_at_10_Pa": [4800.0, 4300.0, 4000.0], "log10_chance_per_collision_if_the_way_in_is_free": {"rev-vdW-DF2": [0.0, 0.0, 0.0], "r²SCAN+rVV10": [0.0, 0.0, 0.0], "optB88-vdW": [0.0, 0.0, 0.0], "RPBE": [0.0, 0.0, 0.0], "range": [0.0, 0.0, 0.0], "range_without_RPBE": [0.0, 0.0, 0.0]}}}, "in_rev-vdW-DF2": {"apart": {"Ru(PhEt)(chd)*": "Ru to 5 Ru; C to 1 Ru (×9)"}, "along_the_path": {"before": {"eV_against_the_top_on_the_structures_mesh": -0.3, "parting_Ru1–C24_Å": 2.16, "bonded": "Ru to 5 Ru; C to 1 Ru (×9)"}, "top": {"eV_against_the_top_on_the_structures_mesh": 0.0, "parting_Ru1–C24_Å": 2.4, "bonded": "Ru to 5 Ru; C to 1 Ru (×10)"}, "after": {"eV_against_the_top_on_the_structures_mesh": -0.02, "parting_Ru1–C24_Å": 2.85, "bonded": "Ru to 5 Ru; C to 1 Ru (×10)"}}, "at_the_top": {"bonds_to_the_slab_Å": {"Ru1–Ru(s)": [2.53, 2.54, 2.55, 2.55, 2.67], "C9–Ru(s)": [2.15], "C10–Ru(s)": [2.32], "C12–Ru(s)": [2.15], "C14–Ru(s)": [2.54], "C16–Ru(s)": [2.16], "C18–Ru(s)": [2.29], "C20–Ru(s)": [2.33], "C22–Ru(s)": [2.13], "C24–Ru(s)": [2.41], "C32–Ru(s)": [2.21]}, "own_bonds_Å": {"C2–C6": 1.52, "C6–C9": 1.51, "C9–C10": 1.44, "C10–C12": 1.46, "C12–C14": 1.42, "Ru1–C16": 2.43, "C14–C16": 1.45, "Ru1–H17": 1.92, "C16–H17": 1.15, "C9–C18": 1.43, "C16–C18": 1.48, "C20–C22": 1.45, "Ru1–C24": 2.4, "C22–C24": 1.47, "C24–C26": 1.53, "C26–C29": 1.53, "C20–C32": 1.43, "C29–C32": 1.53}, "bader_charge_e": -0.92, "bader_charges_e": {"Ru1": 0.12, "C2": 0.01, "C6": 0.06, "C9": -0.08, "C10": -0.11, "C12": -0.12, "C14": -0.09, "C16": -0.17, "C18": -0.13, "C20": -0.12, "C22": -0.14, "C24": -0.18, "C26": 0.05, "C29": 0.03, "C32": -0.14}, "work_function_eV": {"the_layer_alone": 3.91, "with_it": 3.47}, "wavenumbers_cm-1": "51i 67 82 90 103 112 118 138 143 147 187 200 235 245 249 262 280 303 307 355 393 400 441 480 495 509 524 548 570 598 694 708 718 731 760 764 804 812 821 841 848 864 887 890 901 915 932 959 983 1010 1012 1040 1053 1065 1080 1100 1120 1144 1152 1181 1187 1228 1251 1267 1280 1286 1293 1306 1325 1342 1353 1354 1361 1397 1403 1422 1424 1425 1432 1440 1450 2361 2853 2867 2870 2895 2919 2947 2953 2961 2978 2985 3008 3033 3038 3074 3079 3093 3102", "to_the_nearest_spectators_Å": ["H15–H(l) 1.82", "H33–H(l) 2.00"], "structure_Å": "Ru1 0.00 0.00 0.60; C2 -4.30 -5.55 3.05; H3 -4.15 -6.50 3.60; H4 -5.12 -5.02 3.54; H5 -4.59 -5.78 2.02; C6 -3.01 -4.74 3.04; H7 -2.72 -4.47 4.08; H8 -2.18 -5.36 2.65; C9 -3.06 -3.47 2.23; C10 -4.26 -2.67 2.10; H11 -5.20 -3.12 2.42; C12 -4.19 -1.21 2.09; H13 -4.94 -0.64 2.65; C14 -2.94 -0.61 1.78; H15 -2.78 0.44 1.99; C16 -1.75 -1.41 1.51; H17 -0.81 -1.00 2.03; C18 -1.87 -2.87 1.71; H19 -0.92 -3.41 1.85; C20 1.00 3.98 1.93; H21 1.60 4.88 2.09; C22 1.71 2.71 1.89; H23 2.79 2.74 2.03; C24 0.98 1.48 2.22; H25 1.65 0.71 2.63; C26 -0.25 1.75 3.10; H27 0.11 2.15 4.07; H28 -0.80 0.83 3.33; C29 -1.17 2.78 2.45; H30 -1.64 2.32 1.56; H31 -1.99 3.04 3.15; C32 -0.42 4.05 2.07; H33 -0.80 4.97 2.53; Ru(s) -0.88 1.12 -1.51; Ru(s) 0.48 -1.34 -1.51; Ru(s) -2.11 -1.12 -0.59; Ru(s) 1.14 2.15 -0.08; Ru(s) 2.42 -0.22 -0.17; Ru(s) -3.39 -3.46 0.11; Ru(s) -4.72 -1.02 0.02; Ru(s) -0.08 4.53 -0.06; H(l) -4.29 1.39 2.33; H(l) -2.51 5.96 2.25"}}, "doubts": ["Some of these results are doubtful; see the notes after them."], "notes_on_the_results": {"doubts": ["Ru(PhEt)(chd)* has a ring that lies on the surface, and holds its Ru by only one carbon, so it's well on the way to splitting.", "Ru(PhEt)(chd)* on the clean face is 0.23 eV higher in rev-vdW-DF2 in the lowest pose found with no bond past the usual limit.", "Ru(PhEt)(chd)* on the clean face has a ring that lies on the slab, and holds its Ru by only one carbon, so it's well on the way to splitting.", "In rev-vdW-DF2 1 of 3 starts of Ru(PhEt)(chd)* on the clean face didn't stay as they were. The lowest of those became Ru(PhEt)* + chd*, 0.43 eV above the given state, which may be short-lived."]}, "run_times": ["a search for a fragment's layers with the learned potential PET-MAD (190 atoms): 4,506 s on 16 vCPUs (AMD EPYC).", "anneals by molecular dynamics, and relaxations with a learned potential, and not DFT (136 atoms): 120 s on one shared H100.", "relaxations with a learned potential, and not DFT (136 atoms): 1 s on one shared H100.", "rev-vdW-DF2 relaxation of a slab in our DFT code, 4 runs (136 atoms): 433 to 1,230 s each on 16 vCPUs (AMD EPYC).", "rev-vdW-DF2 single point on a slab in our DFT code, with a search for lower electronic states, 4 runs (136 to 169 atoms): 95 to 783 s each on 16 vCPUs (AMD EPYC, Intel Xeon).", "a search for a fragment's poses with the learned potential PET-MAD (133 atoms): 1,886 s on 16 vCPUs (AMD EPYC).", "a search for a step's saddles with the learned potential PET-MAD, 2 runs (133 to 169 atoms): 2,789 to 3,222 s each on 16 vCPUs (AMD EPYC).", "a search for a fragment's poses among spectators with the learned potential PET-MAD (169 atoms): 3,381 s on 16 vCPUs (Intel Xeon).", "rev-vdW-DF2 search for a saddle and its ends in our DFT code, with the learned potential PET-MAD choosing the steps (169 atoms): 5,534 s on 16 vCPUs (AMD EPYC).", "r²SCAN+rVV10 single point on a slab in our DFT code, with a search for lower electronic states, 2 runs (136 to 169 atoms): 467 to 563 s each on 16 vCPUs (Intel Xeon).", "optB88-vdW single point on a slab in our DFT code, with a search for lower electronic states, 2 runs (136 to 169 atoms): 86 to 98 s each on 16 vCPUs (AMD EPYC).", "RPBE single point on a slab in our DFT code, with a search for lower electronic states, 2 runs (136 to 169 atoms): 61 to 168 s each on 16 vCPUs (AMD EPYC, Intel Xeon).", "rev-vdW-DF2 force constants of an adsorbate by finite differences in our DFT code, 6 runs (169 atoms): 1,131 to 2,233 s each on 16 vCPUs (AMD EPYC, Intel Xeon)."]}